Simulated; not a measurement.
{"property": "formation energy and charge levels of a defect in a 2D semiconductor or insulator", "host": "monolayer SnS₂ (1T)", "formula": "SnS2", "defect": "Mg on a site of Sn beside an adatom of H", "symbol": "Mg_Sn–H_ad", "series": ["Atoms on a site of Sn, beside an adatom of H, in monolayer SnS₂, with what is put in changing", "Monolayers with Mg on the site of a cation beside H as an adatom, with the host changing"], "method": "Plane-wave PAW DFT in our DFT code, on a free-standing monolayer that repeats only in its plane, with no symmetry and no vibrations. r²SCAN+rVV10 made 95 rough relaxations in a cell of 36 sites at one k-point, from different sites, remade bonds, random moves and net spins, and from the lowest neutral shapes among 120 relaxations in a learned potential. The search had no starts from the learned potential PET-MAD. In 3,051 other cases its starts gave a neutral form over 0.1 eV (4% of a typical gap) below the other first starts' in 1.0%, and such a form of another defect in 2.4%. That test covered only neutral states. r²SCAN+rVV10 relaxed the lowest few at each charge in the main cell of 108 sites at Γ, and HSE06, which has no dispersion here, relaxed the lowest few of those, and each charge's shape at the next. r²SCAN+rVV10 also tried HSE06's lowest. rev-vdW-DF2 relaxed only r²SCAN+rVV10's lowest, or failing that HSE06's. Each of these three functionals has its own lattice, which is held. Forces were brought under 0.025 eV/Å. The charges from −2 to +2 were tried. The screened hybrid is a single point on HSE06's structure. It is r²SCAN with a share of exact exchange that follows the sheet's calculated screening, from 13% at short range to 100% at long range. Spin–orbit coupling is only in the values that name it, which are single points with any moment along the normal. Each listed charge's lowest state in the main cell was tested by our DFT code's search for lower electronic states. A charged cell is corrected to a lone defect by our own form of the dielectric-slab correction (after Komsa and others, Phys. Rev. X 4, 031044), with r²SCAN+rVV10's static polarisabilities and the far atoms' potentials.", "lab_check_and_known_error": "This kind missed its lab check for levels, sites and ionisation energies, and passed it for the type of doping. The levels were measured by tunnelling in Mo and W dichalcogenides on substrates, while these sheets are free, and are themselves uncertain by 0.1 to 0.35 eV. With spin–orbit shifts added, HSE06's one-electron levels missed 21 measured depths by 0.30 eV on average (14% of the gap, against a mark of 10%), mostly by being shallower, and ordered 87% of clearly different pairs rightly. Its charge transition levels missed 12 by 0.29 eV (15%), the screened hybrid's by 0.27 (14%), and both ordered only 55% rightly. HSE06 had the measured type of doping in 24 of 26 cases, and the site, shape or spin in 10 of 14, some of them measured on thicker crystals, and two hosts' ionisation energies missed by 3% on average. Before doubtful measurements were set aside those were 25 of 29, 10 of 15 and, for three hosts, 6%. No formation energy was checked against a measurement. In r²SCAN+rVV10, and mostly in Mo and W dichalcogenides, a cell about twice as large moved formation energies and levels by 0.02 eV on average (under 1% of the mean energy or gap), though a shallow carrier's can move by 0.2. In that functional VASP repeated 49 formation energies to 0.02 eV on average (0.7% of their mean size), and 99 levels to under 0.01 eV (0.3% of the gap). In 59 cases from across this kind, a search with three times the starts found an HSE06 state that was over 0.1 eV lower (4% of a typical gap) at 10 of 195 charges, by up to 0.85 eV, though at none in a Mo or W dichalcogenide.", "definitions": "A defect counts as named while its guests stay near their sites and no other atom leaves its own by most of a bond. Other defects of the same atoms, such as swaps, weren't searched in full. Charge transition levels are thermodynamic, between the lowest shapes and spins found at each charge, and include the weakly screened energy of charging a sheet in vacuum. Of the band gaps, only the screened hybrid's and G₀W₀'s have that energy too, so a level just beyond another method's edge (a negative depth) can be inside a free sheet's gap. The screened hybrid's depths can be a few tenths of an eV too large, as its gap is mostly wider than G₀W₀'s and lacks spin–orbit coupling. A substrate or a dielectric would narrow the gap, and make donors and acceptors shallower. A carrier spreads over the cell if its mean weight on the outer half of the atoms is over 60% of that on all. A charge that is only such a carrier isn't counted, and a method that doesn't hold a charge has no value for its levels. A defect that is positive at mid-gap acts as a donor, and one that is negative as an acceptor, while a neutral one may still be a deep trap. There two charges are given where a level lies within 0.1 eV, and a neutral defect's spread carrier counts as given up. The screening length is 2π times the in-plane polarisability. One-electron levels are Kohn–Sham eigenvalues above that method's valence band, aligned by the far atoms with no charge correction. They're among the ten bands on either side of the last filled one, less those that spread over the cell. Without spin or spin–orbit coupling each holds two electrons. HSE06's solid reservoirs have r²SCAN+rVV10's cells, which are scaled to its own minimum unless they hold layers, chains or molecules. In a limit that is rich in one of the host's elements, the monolayer sets the other's, and no further compound is considered. A method in which the monolayer is unstable against its elements has no such limits. Heights count from the bent sheet, and nearest atoms are in Å from the defect's middle, with z along the normal. Moments are Hirshfeld's. A small v is a vacancy.", "notes": ["Mg_Sn–H_ad(0) ended with another shape in rev-vdW-DF2 than it started with.", "At the charge +2, r²SCAN+rVV10 didn't hold a further hole at the defect.", "At the charge -2, r²SCAN+rVV10 didn't hold a further electron at the defect."], "host_values": {"lattice_constants_Å": {"HSE06": [3.66], "r²SCAN+rVV10": [3.655], "rev-vdW-DF2": [3.683]}, "bonds_in_HSE06_Å": {"Sn–S": [2.56]}, "band_gap_eV": {"HSE06": 2.52, "screened hybrid": 3.58, "r²SCAN+rVV10": 1.95, "rev-vdW-DF2": 1.48, "r²SCAN+rVV10 with spin–orbit coupling": 1.96, "G₀W₀ from r²SCAN, on HSE06's structure": 3.38}, "valence_band_from_the_vacuum_eV": {"HSE06": -7.44, "screened hybrid": -8.03, "r²SCAN+rVV10": -7.11, "rev-vdW-DF2": -6.95, "r²SCAN+rVV10 with spin–orbit coupling": -7.11}, "static_screening_length_in_r²SCAN+rVV10_Å": 46.2, "carriers_trapped_by_the_perfect_sheet": {"about": "In the same cells and methods, the sheet with no defect was searched for a pair of holes or of electrons that traps itself, from joined atoms and broken bonds, and in HSE06 for a single carrier, from a few distortions. A positive depth means that they are lower trapped than in the band, and a negative one that the state is metastable. No barrier to trapping was calculated, and none of this was checked against a measurement.", "states": [{"carriers": "two holes", "structure_in_HSE06": "Of the host's atoms, these have drawn together: S–S from 3.66 to 2.11 Å. Of the host's atoms, these have drawn apart: S–Sn from 2.56 to 3.73 Å and S–Sn from 2.56 to 3.74 Å. The sheet bends by 0.2 Å across the cell.", "transition": "(+2/0)", "above_the_valence_band_eV": {"HSE06": 0.08, "screened hybrid": 0.51, "r²SCAN+rVV10": -0.37}}]}, "formation_energy_eV_per_formula_unit": {"HSE06": -1.36, "r²SCAN+rVV10": -1.38, "rev-vdW-DF2": -1.11}}, "formation_energy_when_neutral_eV": {"from hcp Mg, H₂ gas and α-Sn": {"HSE06": -0.28, "r²SCAN+rVV10": -0.28, "rev-vdW-DF2": -0.39}, "on the two limits": "They are lower bounds, since a guest's own compounds with the host's elements may form first, which can raise them by several eV.", "Sn-rich, with Mg from hcp Mg and H from H₂ gas": {"HSE06": -0.28, "r²SCAN+rVV10": -0.28, "rev-vdW-DF2": -0.39}, "S-rich, with Mg from hcp Mg and H from H₂ gas": {"HSE06": -1.64, "r²SCAN+rVV10": -1.66, "rev-vdW-DF2": -1.5}}, "energy_to_part_it_into_its_two_neutral_defects_eV": {"HSE06": 1.03, "r²SCAN+rVV10": 1.17, "rev-vdW-DF2": 0.8}, "charge_with_the_Fermi_level_at_mid_gap": {"HSE06": "-1", "screened hybrid": "-1", "r²SCAN+rVV10": "-1", "rev-vdW-DF2": "-1"}, "charges_stable_within_the_gap": {"HSE06": [1, -1], "screened hybrid": [1, -1]}, "charge_transition_levels": [{"transition": "(+1/0)", "from_the_vacuum_eV": {"HSE06": -6.43, "screened hybrid": -6.64, "r²SCAN+rVV10": -6.67, "rev-vdW-DF2": -6.55, "r²SCAN+rVV10 with spin–orbit coupling": -6.66}, "above_the_valence_band_eV": {"HSE06": 1.01, "screened hybrid": 1.38, "r²SCAN+rVV10": 0.45, "rev-vdW-DF2": 0.39, "r²SCAN+rVV10 with spin–orbit coupling": 0.45}, "below_the_conduction_band_eV": {"HSE06": 1.51, "screened hybrid": 2.2, "r²SCAN+rVV10": 1.51, "rev-vdW-DF2": 1.09, "r²SCAN+rVV10 with spin–orbit coupling": 1.51}, "notes_on_the_results": {"caution": ["In HSE06 the charge 0 is never the lowest (negative U)."]}}, {"transition": "(0/-1)", "from_the_vacuum_eV": {"HSE06": -6.59, "screened hybrid": -6.65, "r²SCAN+rVV10": -6.55, "rev-vdW-DF2": -6.45, "r²SCAN+rVV10 with spin–orbit coupling": -6.55}, "above_the_valence_band_eV": {"HSE06": 0.85, "screened hybrid": 1.37, "r²SCAN+rVV10": 0.56, "rev-vdW-DF2": 0.5, "r²SCAN+rVV10 with spin–orbit coupling": 0.56}, "below_the_conduction_band_eV": {"HSE06": 1.67, "screened hybrid": 2.21, "r²SCAN+rVV10": 1.39, "rev-vdW-DF2": 0.99, "r²SCAN+rVV10 with spin–orbit coupling": 1.4}, "notes_on_the_results": {"caution": ["In HSE06 the charge 0 is never the lowest (negative U)."]}}, {"transition": "(+1/-1)", "from_the_vacuum_eV": {"HSE06": -6.51, "screened hybrid": -6.65, "r²SCAN+rVV10": -6.61, "rev-vdW-DF2": -6.5, "r²SCAN+rVV10 with spin–orbit coupling": -6.61}, "above_the_valence_band_eV": {"HSE06": 0.93, "screened hybrid": 1.38, "r²SCAN+rVV10": 0.5, "rev-vdW-DF2": 0.44, "r²SCAN+rVV10 with spin–orbit coupling": 0.5}, "below_the_conduction_band_eV": {"HSE06": 1.59, "screened hybrid": 2.21, "r²SCAN+rVV10": 1.45, "rev-vdW-DF2": 1.04, "r²SCAN+rVV10 with spin–orbit coupling": 1.45}}], "agreement_of_the_methods": "HSE06, r²SCAN+rVV10 and rev-vdW-DF2 agree on the sign of the formation energy from the elements, and span 0.11 eV, or 28% of the largest. HSE06, screened hybrid, r²SCAN+rVV10 and rev-vdW-DF2 agree on its charge at mid-gap. From the vacuum, the 4 functionals' (+1/0) levels span 0.24 eV, or 10% of HSE06's gap. From the vacuum, the 4 functionals' (0/-1) levels span 0.20 eV, or 8% of HSE06's gap. From the vacuum, the 4 functionals' (+1/-1) levels span 0.15 eV, or 6% of HSE06's gap.", "states": [{"charge": 1, "method": "HSE06", "net_spin_μB": 0, "structure": "One Mg lies 0.99 Å along the normal and 0.62 Å sideways from a site of Sn, with 4 S at 2.37, 2.39, 2.42 and 2.48 Å and 2 Sn at 3.26 and 3.28 Å. From it, that site's other neighbours are 2 S at 2.96 and 3.84 Å. One H lies 1.01 Å beyond the sheet's outer plane of atoms, leaning from its nearest atom, with 1 S at 1.35 Å. Of the host's atoms, these have drawn together: S–S from 3.59 to 2.12 Å. Of the host's atoms, these have drawn apart: S–Sn from 2.56 to 3.15 Å. The sheet bends by 0.4 Å across the cell. The Mg and the H are 5.13 Å apart.", "Bader_charges_e": ["Mg +1.66", "H +0.04"], "one_electron_levels_in_the_gap_eV": {"HSE06": [], "r²SCAN+rVV10 with spin–orbit coupling": []}, "charge_correction_eV": 0.63, "nearest_atoms": ["Mg 1.00 0.87 -1.09", "H -2.03 -1.12 2.54", "S -0.99 -0.75 1.77", "S 2.23 -0.95 0.90", "S 1.08 -1.53 -0.78", "S 1.04 2.27 0.96", "S -1.20 1.43 -1.77", "S 3.13 1.46 -2.00", "S -4.50 -0.75 1.46", "Sn -0.86 -2.93 0.40", "Sn -2.70 0.32 -0.06", "S -2.71 -4.01 1.67", "Sn 2.85 3.45 -0.34", "Sn -0.84 3.45 -0.24", "S 0.99 4.55 -1.73", "Sn 4.75 0.31 -0.50", "S -2.62 2.41 1.35", "Sn -4.49 -2.90 0.10", "S -2.52 -1.90 -1.27"], "next_states_found": [{"higher_by_eV": {"HSE06": 0.03}, "net_spin_μB": 0, "structure": "One Mg lies 1.03 Å along the normal and 0.62 Å sideways from a site of Sn, with 4 S at 2.37, 2.39, 2.43 and 2.49 Å and 2 Sn at 3.27 and 3.29 Å. From it, that site's other neighbours are 2 S at 2.98 and 4.10 Å. One H lies 1.70 Å along the normal and 1.14 Å sideways from a site of Sn, with 1 S at 1.35 Å. Of the host's atoms, these have drawn together: S–S from 3.59 to 2.12 Å. Of the host's atoms, these have drawn apart: S–Sn from 2.56 to 3.14 Å. The sheet bends by 0.4 Å across the cell. The Mg and the H are 3.24 Å apart."}, {"higher_by_eV": {"HSE06": 0.99}, "net_spin_μB": 2, "structure": "One Mg lies 0.57 Å along the normal and 0.34 Å sideways from a site of Sn, with 5 S at 2.40, 2.44 (×2) and 2.54 (×2) Å. From it, that site's other neighbours are 1 S at 3.51 Å. One H lies 1.06 Å beyond the sheet's outer plane of atoms, leaning from its nearest atom, with 1 S at 1.35 Å. Around a taken site of Sn, S–S has closed from 3.59 to 3.11 Å (×2). The sheet bends by 0.3 Å across the cell. The Mg and the H are 4.86 Å apart."}]}, {"charge": 0, "method": "HSE06", "net_spin_μB": 1, "structure": "One Mg lies 0.33 Å along the normal and 0.36 Å sideways from a site of Sn, with 5 S at 2.46 (×2), 2.49, 2.51 and 2.63 Å and 1 Sn at 3.32 Å. From it, that site's other neighbours are 1 S at 3.23 Å. One H lies 1.02 Å beyond the sheet's outer plane of atoms, leaning from its nearest atom, with 1 S at 1.34 Å. Around a taken site of Sn, S–S has closed from 3.59 to 3.07 Å. The sheet bends by 0.2 Å across the cell. The Mg and the H are 4.56 Å apart.", "largest_moments_μB": ["S 0.49", "S 0.42"], "Bader_charges_e": ["Mg +1.67", "H +0.05"], "one_electron_levels_in_the_gap_eV": {"HSE06": ["1.40: down, empty, 94% on S"], "r²SCAN+rVV10 with spin–orbit coupling": ["0.65: empty"]}, "nearest_atoms": ["Mg 1.51 0.92 -0.34", "H -1.51 -0.92 2.54", "S -0.54 -0.51 1.71", "S 1.40 -1.46 -1.14", "S 3.09 -0.48 1.22", "S 3.37 1.76 -1.69", "S -0.56 1.64 -1.46", "S 1.43 2.75 1.34", "S -4.11 -0.46 1.48", "S -2.30 -3.69 1.57", "Sn -2.30 0.63 0.00", "Sn -0.44 -2.64 0.21", "Sn 3.22 3.76 -0.12", "Sn -0.41 3.74 -0.03", "Sn 5.03 0.60 -0.22", "Sn 3.30 -2.70 0.05", "S -2.28 2.70 1.47", "Sn -4.10 -2.59 0.07"], "next_states_found": [{"higher_by_eV": {"HSE06": 0.18}, "net_spin_μB": 1, "structure": "One Mg lies 0.52 Å along the normal and 0.21 Å sideways from a site of Sn, with 5 S at 2.44, 2.48 (×2), 2.66 and 2.69 Å. From it, that site's other neighbours are 1 S at 3.20 Å. One H lies 0.99 Å beyond the sheet's outer plane of atoms, leaning from its nearest atom, with 1 S at 1.35 Å. The Mg and the H are 4.54 Å apart."}, {"higher_by_eV": {"HSE06": 0.98}, "net_spin_μB": 1, "structure": "One Mg lies 0.89 Å along the normal and 0.61 Å sideways from a site of Sn, with 5 S at 2.38 (×2), 2.45, 2.48 and 2.80 Å and 2 Sn at 3.25 and 3.28 Å. From it, that site's other neighbours are 1 S at 3.77 Å. One H lies 0.94 Å beyond the sheet's outer plane of atoms, leaning from its nearest atom, with 1 S at 1.35 Å. Of the host's atoms, these have drawn together: S–S from 3.59 to 2.11 Å. Of the host's atoms, these have drawn apart: S–Sn from 2.56 to 3.10 Å. The sheet bends by 0.3 Å across the cell. The Mg and the H are 5.05 Å apart."}]}, {"charge": -1, "method": "HSE06", "net_spin_μB": 0, "structure": "One Mg lies 0.16 Å along the normal and 0.23 Å sideways from a site of Sn, with 5 S at 2.48 and 2.58 (×4) Å. From it, that site's other neighbours are 1 S at 3.00 Å. One H lies 1.07 Å beyond the sheet's outer plane of atoms, leaning from its nearest atom, with 1 S at 1.34 Å. The Mg and the H are 4.33 Å apart.", "Bader_charges_e": ["Mg +1.68", "H +0.04"], "one_electron_levels_in_the_gap_eV": {"HSE06": ["0.18: filled, 92% on S, 5% on Sn"], "r²SCAN+rVV10 with spin–orbit coupling": ["0.11 (×6): filled", "0.25 (×2): filled"]}, "charge_correction_eV": 0.58, "nearest_atoms": ["Mg 1.47 0.85 -0.16", "H -1.47 -0.85 2.52", "S -0.66 -0.38 1.56", "S 3.25 1.88 -1.56", "S -0.60 1.75 -1.39", "S 1.21 -1.39 -1.39", "S 1.31 2.88 1.42", "S 3.14 -0.30 1.42", "S -2.39 -3.51 1.42", "S -4.23 -0.32 1.43", "Sn -2.42 0.77 -0.04", "Sn -0.54 -2.48 -0.04", "Sn 4.89 0.75 -0.03", "Sn 3.09 3.87 -0.03", "Sn -0.51 3.84 0.02", "Sn 3.07 -2.36 0.01", "S 1.25 -3.51 1.47", "S -2.42 2.84 1.47"], "next_states_found": [{"higher_by_eV": {"HSE06": 0.06}, "net_spin_μB": 0, "structure": "One Mg lies 0.34 Å along the normal and 0.22 Å sideways from a site of Sn, with 5 S at 2.46, 2.53 (×2) and 2.61 (×2) Å. From it, that site's other neighbours are 1 S at 3.42 Å. One H lies 1.75 Å along the normal and 1.11 Å sideways from a site of Sn, with 1 S at 1.35 Å. The Mg and the H are 2.51 Å apart."}]}], "lowest_neutral_shapes_of_the_search": [{"method": "r²SCAN+rVV10, roughly, in the small cell", "above_the_lowest_eV": 0.0, "net_spin_μB": 1, "structure": "One Mg lies 0.32 Å along the normal and 0.35 Å sideways from a site of Sn, with 5 S at 2.46 (×2), 2.49, 2.51 and 2.62 Å and 1 Sn at 3.32 Å. From it, that site's other neighbours are 1 S at 3.20 Å. One H lies 1.01 Å beyond the sheet's outer plane of atoms, leaning from its nearest atom, with 1 S at 1.35 Å. Around a taken site of Sn, S–S has closed from 3.61 to 3.11 Å. The Mg and the H are 4.53 Å apart."}, {"method": "r²SCAN+rVV10, roughly, in the small cell", "above_the_lowest_eV": 0.02, "net_spin_μB": 1, "structure": "One Mg lies 0.28 Å along the normal and 0.22 Å sideways from a site of Sn, with 5 S at 2.46, 2.53 (×2) and 2.62 (×2) Å. From it, that site's other neighbours are 1 S at 3.04 Å. One H lies 1.06 Å beyond the sheet's outer plane of atoms, leaning from its nearest atom, with 1 S at 1.35 Å. The Mg and the H are 4.39 Å apart."}, {"method": "r²SCAN+rVV10, roughly, in the small cell", "above_the_lowest_eV": 0.02, "net_spin_μB": 1, "structure": "One Mg lies 0.43 Å along the normal and 0.35 Å sideways from a site of Sn, with 5 S at 2.45 (×2), 2.49, 2.52 and 2.66 Å and 1 Sn at 3.33 Å. From it, that site's other neighbours are 1 S at 3.55 Å. One H lies 1.75 Å along the normal and 1.10 Å sideways from a site of Sn, with 1 S at 1.35 Å. Around a taken site of Sn, S–S has closed from 3.61 to 3.12 Å. The Mg and the H are 2.62 Å apart."}, {"method": "r²SCAN+rVV10, roughly, in the small cell", "above_the_lowest_eV": 0.09, "net_spin_μB": 1, "structure": "One Mg lies 0.44 Å along the normal and 0.22 Å sideways from a site of Sn, with 5 S at 2.44, 2.51 (×2) and 2.66 (×2) Å. From it, that site's other neighbours are 1 S at 3.47 Å. One H lies 1.73 Å along the normal and 1.09 Å sideways from a site of Sn, with 1 S at 1.35 Å. The Mg and the H are 2.56 Å apart."}], "run_times": ["r²SCAN+rVV10 single point in our DFT code (36 atoms): 12 s on 4 vCPUs (AMD EPYC).", "r²SCAN+rVV10 rough relaxations of the search, up to eight in turn, in our DFT code, 16 runs (37 atoms): 76 to 1,193 s each on 4 vCPUs (AMD EPYC 9755).", "relaxations with a learned potential, and not DFT (37 atoms): 11 s on one shared H100.", "r²SCAN+rVV10 single point in our DFT code, 5 runs (108 to 109 atoms): 35 to 212 s each on 16 vCPUs (AMD EPYC, AMD EPYC 9755, Intel Xeon 6975P-C).", "r²SCAN+rVV10 relaxation in our DFT code, 13 runs (109 atoms): 148 to 964 s each on 16 vCPUs (AMD EPYC 9755, Intel Xeon 6975P-C).", "HSE06 single point in our DFT code (108 atoms): 15 s on one H200.", "HSE06 relaxation in our DFT code, 10 runs (109 atoms): 15 to 50 s each on one H100.", "HSE06 search for a lower electronic state in our DFT code, 5 runs (109 atoms): 34 to 67 s each on one H100.", "r²SCAN+rVV10 search for a lower electronic state in our DFT code, 6 runs (109 atoms): 232 to 375 s each on 16 vCPUs (AMD EPYC 9755).", "screened hybrid single point in our DFT code (108 atoms): 28 s on one H200.", "screened hybrid single point with a search for a lower electronic state in our DFT code, 3 runs (109 atoms): 50 to 109 s each on one H100.", "rev-vdW-DF2 single point in our DFT code (108 atoms): 37 s on 16 vCPUs (AMD EPYC).", "rev-vdW-DF2 relaxation with a search for a lower electronic state in our DFT code, 3 runs (109 atoms): 185 to 660 s each on 16 vCPUs (AMD EPYC 9755).", "r²SCAN+rVV10 spin–orbit single point in our DFT code (108 atoms): 14 s on one H200.", "r²SCAN+rVV10 spin–orbit single point with a search for a lower electronic state in our DFT code, 3 runs (109 atoms): 12 to 30 s each on one H100."]}